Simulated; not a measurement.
{"formula": "InTaO4", "space_group": "Pbcn", "property": "orbital make-up of the electronic states", "method": {"name": "r²SCAN, with Löwdin's projections of the states", "program": "our DFT code", "known_error": "In our tests on 61 crystals, our DFT code and VASP agreed within 0.05 eV on a centre and 1 point on a share nine times in ten, but another choice of orbitals often changes a share by 10 to 60% of itself, and typically moves a centre by 0.1 eV, or by 0.3 for an early metal's d and 0.7 for a metal's p."}, "notes": ["Our DFT code projects the states on free atoms' orbitals, made orthogonal by Löwdin's method, and our own script averages over energy, so counts and shares are approximate.", "A shell's centre is the mean energy of the middle 80% of its filled states, over all its element's atoms, and its marks are the means around their 10% and 90% points. Its count includes its share of the bonds, so a formally empty shell has one too.", "What a shell has below the lowest energy that is counted, as in the 2s bands of N, O and F, is left out, so its count can be short.", "Energies are from the valence-band top, and states are counted down to −12 eV, or −17 for In 5s. A shell may have gaps between its marks, so its centre is a mean and needn't be a level. Weight in a distant band can pull a mark far out, and the centre too.", "The shares of the highest filled and the lowest empty state are means over any states that are degenerate with them. Those within 0.3 eV can differ, since a flatter band nearby can outweigh that state.", "The rest of the states lies in shells that aren't named, such as most elements' outer s, or in no orbital, as between the atoms. Most metals' empty p shells aren't projected on, so their neighbours' counts and shares take in part of that weight.", "These states are calculated without spin–orbit coupling, which would split In 5p and Ta 5d.", "The remaining notes are on the crystal's structure and ground state.", "In a wide-gap oxide of Ti, V, Nb, Ta, Mo or W, the gap in r²SCAN is typically 0 to 15% below the measured edge of absorption, by our tests."], "caution": "The crystal's structure or ground state is in some doubt; see the notes after the results.", "values": {"filled_shells": {"In 5s": {"electrons_per_atom": 0.5, "centre_eV": -5.2, "lower_mark_eV": -5.9, "upper_mark_eV": -2.6}, "In 5p": {"electrons_per_atom": 0.7, "centre_eV": -3.63, "lower_mark_eV": -5.3, "upper_mark_eV": -1.5}, "Ta 5d": {"electrons_per_atom": 2.3, "centre_eV": -3.58, "lower_mark_eV": -5.5, "upper_mark_eV": -1.5}, "O 2p": {"electrons_per_atom": 4.9, "centre_eV": -2.31, "lower_mark_eV": -4.9, "upper_mark_eV": -0.4}}, "shares_within_0.3_eV_of_the_valence_band_top_percent": {"O 2p": 96, "Ta 5d": 2, "In 5p": 1, "the rest": 2}, "shares_within_0.3_eV_of_the_conduction_band_bottom_percent": {"Ta 5d": 66, "In 5s": 19, "O 2p": 11, "In 5p": 1, "the rest": 3}, "shares_of_the_highest_filled_state_percent": {"O 2p": 99, "the rest": 1}, "shares_of_the_lowest_empty_state_percent": {"Ta 5d": 65, "In 5s": 25, "O 2p": 7, "In 5p": 1, "the rest": 2}}, "structure": {"cell": {"a": 4.559, "b": 12.374, "c": 5.072}, "sites": [["In", "4c", 0, 0.0704, 0.25], ["Ta", "4c", 0, 0.3246, 0.25], ["O", "8d", 0.2377, 0.1995, 0.0624], ["O", "8d", 0.2438, 0.4335, 0.097]], "relaxed_in": "r²SCAN", "starting_structure": "a guess, made by putting other elements into another crystal's structure, and relaxing or resizing it with learned potentials"}, "ground_state": {"method": "r²SCAN", "program": "our DFT code", "energy_above_hull_meV_per_atom": 100, "magnetic_order": "none"}, "notes_on_the_results": {"notes": ["The remaining notes are on the crystal's structure and ground state.", "The crystal lies 100 meV per atom above another structure of this formula, a measured one (COD 4329321) in space group P2/c."]}, "run_times": {"this_property": ["Our DFT code, r²SCAN single point with density of states (24 atoms, 90 k-points, 660-point k-mesh for the density of states): 22 s on 16 vCPUs (AMD EPYC)."]}}